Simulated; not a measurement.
{"formula": "BAs", "crystal": "BAs", "space_group": "F-43m", "property": "how much a point defect lowers the lattice thermal conductivity", "of": {"defect": "P on B's site", "site": "4a (0, 0, 0)", "charge": 0, "unpaired_electrons": 0, "guest's_distance_from_that_site_in_r²SCAN_Å": 0.0, "masses_amu": {"P": 31.0, "B": 10.8}, "1e20_per_cm3_as_percent_of_the_atoms": 0.14}, "series": ["Defects on B's site in BAs, at a charge of 0, as scatterers of heat", "P on B's site in BAs, at each charge, as a scatterer of heat", "P on B's site in different crystals, at a charge of 0, as a scatterer of heat"], "method": {"programs": "VASP 6.6.1 for the forces, phono3py 4.13 for three-phonon scattering and the Boltzmann equation, FourPhonon 1.3 for four-phonon scattering, and our own scripts for the sum over the three lowest branches, isotope scattering (by Tamura's formula), relaxations, force constants and T-matrix", "steps": ["The defect's spin and starting structure were taken from a separate search of ours in VASP, among several structures. By that search's energies in r²SCAN, set against HSE06's band edges, this is its stable charge for Fermi levels from 1.36 to 1.83 eV above the valence-band top, in a gap of 1.83 eV.", "It was relaxed in r²SCAN in supercells of 64 and 216 sites, and from r²SCAN's structure in HSE06 and in PBEsol in 64, each at that method's own lattice constants. Since one k-point can distort a defect in the small supercell, r²SCAN relaxed it there with 4 symmetric ones, and the force that one alone then leaves was taken out of the other two methods' relaxations. Its distances and stretching constants are given for the large supercell in r²SCAN, and for the small one in the other two.", "In each of those, force constants were calculated for the guest and its first neighbours, and for any far-moved or spin-bearing atoms and their neighbours, by moves of ±0.02 Å, with symmetry used for equivalent atoms. In r²SCAN's small supercell that was done for the nearest 17 atoms, out to about the second neighbours, and every method takes the outer ones' part from there. HSE06 and PBEsol take the change from the small supercell to the large one from r²SCAN. Further out, to about 9 Å, the change in the force constants comes from the defect's strain and the pure crystal's third-order constants.", "Each phonon's rate of scattering is the T-matrix's, which holds to all orders for one defect in an endless crystal (after Mingo and others, 2010). It's averaged over the defect's orientations, multiplied by the concentration, and added to the phonon's other rates. A rate that is given for a frequency is a weighted mean over the phonons within about 12% of it, each scaled to it as the fourth power (or within about 20% and as the square, for the pure crystal's). So near a sharp resonance it can be far from the rate at that very frequency. Mass and bonds interfere, so their separate parts don't add up to the whole. A resonance here is a frequency at which one scattering channel's phase shift rises through an odd multiple of π/2, where that channel scatters as strongly as it can. It may be sharp or very broad, and is counted only if the shift goes on by at least 0.1π before it falls back. The shifts are found with the crystal's spectrum smoothed over about 0.2% of its highest frequency, so a resonance that needs a sharper feature of that spectrum, such as a flat band's edge, isn't counted. In 200 tests on coarser grids of frequencies and wavevectors, 96% gave the same result within 3%. In the others the lowest resonance moved by up to 60%, or was found on only one grid.", "The pure crystal was relaxed in each method, at 0 K and with no thermal expansion. HSE06's was relaxed in r²SCAN with the hybrid's change in the forces and stress added, as found in a supercell of 64 atoms.", "Its harmonic force constants come from moving each atom by ±0.02 Å, in r²SCAN in a supercell of 216 atoms. HSE06's and PBEsol's are those, plus the method's own difference from r²SCAN in 64 atoms. Each supercell has one k-point, away from Γ, and a cutoff of 420 eV. The dipoles' long-range part has VASP's Born charges in PBEsol, and the electronic permittivity in r²SCAN from our DFT code.", "Its third- and fourth-order constants were fitted to the forces in small, randomly shaken supercells, in r²SCAN and in PBEsol. HSE06 has no fit of its own. It takes r²SCAN's, with the third order multiplied by 1.04, the ratio of the two methods' cubic forces in one shaken supercell.", "The conductivity is the lattice's alone, with three-phonon, four-phonon and natural isotope scattering, and is a mean over directions unless one is named. Relaxation times were summed over a mesh of 29,791 wavevectors, except in the three lowest branches, which our own script summed over 6,000 distinct ones that crowd towards Γ. There the three- and four-phonon rates are interpolated, with the three-phonon ones near Γ calculated on meshes two and four times as fine. For longer waves than were calculated, both are taken to fall as the square of the frequency. What the full solution of the Boltzmann equation adds to the relaxation times' result was taken from a mesh of 9,261 wavevectors, and the tunnelling between branches was added."], "known_error": "This method missed our pass mark against measurements at 300 K. For 11 impurities that give few free carriers, r²SCAN's added thermal resistivity is typically off by a factor of 1.6, either way, where the mark was 1.5. The worst three are off by 2.5 to 3, and the conductivity itself typically by 22%. Of 21 pairs of their samples that differ clearly, 15 are in the right order. A twelfth impurity gave no result. The change in the force constants is cut off beyond the nearest atoms, in every method alike. Against r²SCAN's own forces for a frozen sound wave, on ten dopants, that put the bonds' part of the scattering off by about 10% in the middle of the acoustic band, and by a typical factor of 1.5 (2.7 at worst) at the lowest frequencies tested, either way. Against published calculations of 12 defects, r²SCAN's added resistivity is within 40% for nine. For three shallow dopants it's about two to four times smaller than theirs, which we haven't explained."}, "results": {"r²SCAN": {"mean_conductivity_at_300_K_W_per_m_K": {"pure": 1450, "1e17 per cm³": 1410, "1e18 per cm³": 1160, "1e19 per cm³": 470, "1e20 per cm³": 90.8, "1e21 per cm³": 15.4}, "defects_per_cm3_that_lower_it_by": {"a tenth": 4.4e+17, "half": 4.4e+18}, "with_1e20_defects_per_cm3": {"fall_at_300_K_percent": 94, "added_thermal_resistivity_at_300_K_m_K_per_kW": 10, "conductivity_at_300_K_with_part_of_the_scattering_W_per_m_K": {"the change of mass alone": 740, "the change of the bonds alone": 94.4}, "other_conductivities_W_per_m_K": {"at 200 K": {"pure": 2620, "with_defects": 98.6}, "at 400 K": {"pure": 882, "with_defects": 84.9}, "at 600 K": {"pure": 435, "with_defects": 74.7}, "with boundaries that limit free paths to 20 nm, at 300 K": {"pure": 24.7, "with_defects": 17.5}, "with boundaries that limit free paths to 100 nm, at 300 K": {"pure": 111, "with_defects": 41.2}, "with boundaries that limit free paths to 1000 nm, at 300 K": {"pure": 617, "with_defects": 66.1}}, "below_which_half_of_the_heat_is_carried_by_relaxation_times_at_300_K": {"frequency_THz": {"pure": 5.7}, "free_path_nm": {"pure": 870}}, "mean_scattering_rates_of_phonons_at_300_K_per_ns": {"1.5 THz": {"by_the_defects": 66, "by_their_mass_alone": 0.017, "by_their_bonds_alone": 54, "in_the_pure_crystal": 3.8}, "2 THz": {"by_the_defects": 640, "by_their_mass_alone": 0.057, "by_their_bonds_alone": 770, "in_the_pure_crystal": 7.9}, "3 THz": {"by_the_defects": 42, "by_their_mass_alone": 0.37, "by_their_bonds_alone": 44, "in_the_pure_crystal": 8.1}, "4 THz": {"by_the_defects": 71, "by_their_mass_alone": 2.0, "by_their_bonds_alone": 67, "in_the_pure_crystal": 4.7}, "6 THz": {"by_the_defects": 63, "by_their_mass_alone": 4.2, "by_their_bonds_alone": 62, "in_the_pure_crystal": 3.8}, "8 THz": {"by_the_defects": 66, "by_their_mass_alone": 1.1, "by_their_bonds_alone": 64, "in_the_pure_crystal": 9.2}}}, "lowest_resonance": {"frequency_THz": 1.8}, "the_guest's_neighbours": [{"to": "4 As", "distance_Å": 2.36, "stretching_constant_eV_per_Å2": 6.2}], "B's_neighbours_in_the_pure_crystal": [{"to": "4 As", "distance_Å": 2.07, "stretching_constant_eV_per_Å2": 8.2}], "principal_stiffnesses_against_moving_that_atom_alone_eV_per_Å2": {"P": [13.6, 13.6, 13.6], "B in the pure crystal": [16.8, 16.8, 16.8]}}, "HSE06": {"mean_conductivity_at_300_K_W_per_m_K": {"pure": 1620, "1e17 per cm³": 1570, "1e18 per cm³": 1270, "1e19 per cm³": 497, "1e20 per cm³": 93.0, "1e21 per cm³": 15.9}, "defects_per_cm3_that_lower_it_by": {"a tenth": 4e+17, "half": 4e+18}, "with_1e20_defects_per_cm3": {"fall_at_300_K_percent": 94, "added_thermal_resistivity_at_300_K_m_K_per_kW": 10, "conductivity_at_300_K_with_part_of_the_scattering_W_per_m_K": {"the change of mass alone": 796, "the change of the bonds alone": 96.7}, "other_conductivities_W_per_m_K": {"at 200 K": {"pure": 2810, "with_defects": 101}, "at 400 K": {"pure": 1010, "with_defects": 87.2}, "at 600 K": {"pure": 505, "with_defects": 77.7}, "with boundaries that limit free paths to 20 nm, at 300 K": {"pure": 25.3, "with_defects": 17.9}, "with boundaries that limit free paths to 100 nm, at 300 K": {"pure": 114, "with_defects": 42.5}, "with boundaries that limit free paths to 1000 nm, at 300 K": {"pure": 657, "with_defects": 68.4}}, "below_which_half_of_the_heat_is_carried_by_relaxation_times_at_300_K": {"frequency_THz": {"pure": 5.8}, "free_path_nm": {"pure": 960}}, "mean_scattering_rates_of_phonons_at_300_K_per_ns": {"1.5 THz": {"by_the_defects": 95, "by_their_mass_alone": 0.016, "by_their_bonds_alone": 75, "in_the_pure_crystal": 3.2}, "2 THz": {"by_the_defects": 450, "by_their_mass_alone": 0.054, "by_their_bonds_alone": 620, "in_the_pure_crystal": 6.8}, "3 THz": {"by_the_defects": 38, "by_their_mass_alone": 0.35, "by_their_bonds_alone": 40, "in_the_pure_crystal": 7.6}, "4 THz": {"by_the_defects": 70, "by_their_mass_alone": 1.9, "by_their_bonds_alone": 66, "in_the_pure_crystal": 4.7}, "6 THz": {"by_the_defects": 64, "by_their_mass_alone": 4.4, "by_their_bonds_alone": 63, "in_the_pure_crystal": 3.5}, "8 THz": {"by_the_defects": 69, "by_their_mass_alone": 1.2, "by_their_bonds_alone": 67, "in_the_pure_crystal": 8.4}}}, "lowest_resonance": {"frequency_THz": 1.8}, "the_guest's_neighbours": [{"to": "4 As", "distance_Å": 2.34, "stretching_constant_eV_per_Å2": 6.7}], "B's_neighbours_in_the_pure_crystal": [{"to": "4 As", "distance_Å": 2.06, "stretching_constant_eV_per_Å2": 8.9}], "principal_stiffnesses_against_moving_that_atom_alone_eV_per_Å2": {"P": [14.6, 14.6, 14.6], "B in the pure crystal": [17.8, 17.8, 17.8]}}, "PBEsol": {"mean_conductivity_at_300_K_W_per_m_K": {"pure": 1250, "1e17 per cm³": 1220, "1e18 per cm³": 1040, "1e19 per cm³": 467, "1e20 per cm³": 98.9, "1e21 per cm³": 18.5}, "defects_per_cm3_that_lower_it_by": {"a tenth": 5.5e+17, "half": 5.6e+18}, "with_1e20_defects_per_cm3": {"fall_at_300_K_percent": 92, "added_thermal_resistivity_at_300_K_m_K_per_kW": 9.3, "conductivity_at_300_K_with_part_of_the_scattering_W_per_m_K": {"the change of mass alone": 688, "the change of the bonds alone": 102}, "other_conductivities_W_per_m_K": {"at 200 K": {"pure": 2250, "with_defects": 111}, "at 400 K": {"pure": 770, "with_defects": 90.5}, "at 600 K": {"pure": 382, "with_defects": 77.6}, "with boundaries that limit free paths to 20 nm, at 300 K": {"pure": 24.3, "with_defects": 17.4}, "with boundaries that limit free paths to 100 nm, at 300 K": {"pure": 108, "with_defects": 41.8}, "with boundaries that limit free paths to 1000 nm, at 300 K": {"pure": 569, "with_defects": 68.9}}, "below_which_half_of_the_heat_is_carried_by_relaxation_times_at_300_K": {"frequency_THz": {"pure": 5.4}, "free_path_nm": {"pure": 840}}, "mean_scattering_rates_of_phonons_at_300_K_per_ns": {"1.5 THz": {"by_the_defects": 27, "by_their_mass_alone": 0.019, "by_their_bonds_alone": 23, "in_the_pure_crystal": 3.5}, "2 THz": {"by_the_defects": 710, "by_their_mass_alone": 0.064, "by_their_bonds_alone": 650, "in_the_pure_crystal": 7.3}, "3 THz": {"by_the_defects": 42, "by_their_mass_alone": 0.44, "by_their_bonds_alone": 45, "in_the_pure_crystal": 6.9}, "4 THz": {"by_the_defects": 77, "by_their_mass_alone": 2.7, "by_their_bonds_alone": 74, "in_the_pure_crystal": 4.9}, "6 THz": {"by_the_defects": 59, "by_their_mass_alone": 3.4, "by_their_bonds_alone": 58, "in_the_pure_crystal": 4.0}, "8 THz": {"by_the_defects": 52, "by_their_mass_alone": 0.86, "by_their_bonds_alone": 50, "in_the_pure_crystal": 11}}}, "lowest_resonance": {"frequency_THz": 2.0}, "the_guest's_neighbours": [{"to": "4 As", "distance_Å": 2.35, "stretching_constant_eV_per_Å2": 6.7}], "B's_neighbours_in_the_pure_crystal": [{"to": "4 As", "distance_Å": 2.07, "stretching_constant_eV_per_Å2": 8.4}], "principal_stiffnesses_against_moving_that_atom_alone_eV_per_Å2": {"P": [13.6, 13.6, 13.6], "B in the pure crystal": [16.6, 16.6, 16.6]}}}, "agreement": "At 300 K, 1e20 of these defects per cm³ lower the mean conductivity by 94% in r²SCAN, 94% in HSE06 and 92% in PBEsol. So the methods agree closely on the added resistivity, whose largest value is 1.11 times the smallest. Beside that of the B that it replaces, the guest's mean stiffness is 19% lower in r²SCAN, 18% lower in HSE06 and 18% lower in PBEsol. In every method the change of the bonds alone scatters more than that of mass. The lowest resonance is at 1.8 THz in r²SCAN, 1.8 THz in HSE06 and 2.0 THz in PBEsol.", "structure": {"host": {"cell_in_Å": {"r²SCAN": {"a": 4.787}, "HSE06": {"a": 4.768}, "PBEsol": {"a": 4.778}}, "sites_in_r²SCAN": [["B", "4a", 0.0, 0.0, 0.0], ["As", "4c", 0.25, 0.25, 0.25]], "starting_structure": "a measured one from the Crystallography Open Database"}, "the_guest's_place_in_r²SCAN_as_fractions_of_the_cell": [0.0, 0.0, 0.0], "nearby_atoms_in_r²SCAN_in_Å_from_the_guest_with_x_along_a_and_y_in_the_plane_of_a_and_b": [["P", 0.0, 0.0, 0.0], ["As", 1.36, 1.36, 1.36], ["As", -1.36, -1.36, 1.36], ["As", -1.36, 1.36, -1.36], ["As", 1.36, -1.36, -1.36], ["B", 2.43, 2.43, -0.01], ["B", -2.43, -2.43, -0.01], ["B", -2.43, -0.01, -2.43], ["B", 0.01, 2.43, -2.43], ["B", 2.43, -0.01, 2.43], ["B", 0.01, -2.43, 2.43], ["B", 2.43, -2.43, 0.01], ["B", -0.01, -2.43, -2.43], ["B", 2.43, 0.01, -2.43], ["B", -2.43, 2.43, 0.01], ["B", -2.43, 0.01, 2.43], ["B", -0.01, 2.43, 2.43]]}, "notes": {"on all the methods": ["These values are for this defect alone, spread at random, with no clusters or precipitates. The higher concentrations may be far more than the crystal can dissolve.", "Spin–orbit coupling is left out.", "In r²SCAN, the added resistivity at 1e20 per cm³ changes by 5.9% without the finest mesh of wavevectors, by relaxation times, and by 2.7% if the second neighbours' own force constants come from the strain alone.", "The pure crystal's own force constants and scattering rates were calculated once beforehand, in 80 core-hours, which the runs below leave out."], "on r²SCAN": ["Left free, it lost some of the symmetry of r²SCAN's structure in the small supercell, but gained only 47 meV by that. The single k-point lacks that symmetry too and is the likely cause, so it was relaxed again with the symmetry held, and that is the structure used."], "on HSE06": ["Force constants that should be equal differ from their mean by up to 1.21 eV/Å², or 6.2% of a host atom's stiffness, so they are rough.", "Left free, it lost some of the symmetry of r²SCAN's structure in the small supercell, but gained only 1 meV by that. The single k-point lacks that symmetry too and is the likely cause, so it was relaxed again with the symmetry held, and that is the structure used."], "on PBEsol": ["Force constants that should be equal differ from their mean by up to 0.94 eV/Å², or 5.2% of a host atom's stiffness, so they are rough.", "Left free, it lost some of the symmetry of r²SCAN's structure in the small supercell, but gained only 5 meV by that. The single k-point lacks that symmetry too and is the likely cause, so it was relaxed again with the symmetry held, and that is the structure used."]}, "run_times": ["r²SCAN relaxation in VASP, 3 runs (64 to 216 atoms): 203 to 942 s each on 32 vCPUs (AMD EPYC, Intel Xeon).", "r²SCAN relaxation in VASP (64 atoms): 50 s on 16 vCPUs (AMD EPYC).", "r²SCAN force constants in VASP, 2 runs (64 atoms): 433 to 1,629 s each on 16 vCPUs (Intel Xeon).", "the change in the force constants, and the supercell's stability, 8 runs: 1 to 3 s each on 4 vCPUs (AMD EPYC, Intel Xeon).", "r²SCAN force constants in VASP, 3 runs (216 atoms): 466 to 1,459 s each on 32 vCPUs (AMD EPYC, Intel Xeon).", "the T-matrix, and the Boltzmann equation in phono3py, 3 runs: 347 to 485 s each on 16 vCPUs (AMD EPYC).", "the scattering's phase shifts, for any resonances, 3 runs: 65 to 103 s each on 16 vCPUs (AMD EPYC).", "HSE06 relaxation in VASP, 2 runs (64 atoms): 237 to 281 s each on 16 vCPUs (Intel Xeon).", "HSE06 force constants in VASP, 2 runs (64 atoms): 921 to 1,570 s each on 16 vCPUs (AMD EPYC, Intel Xeon).", "PBEsol relaxation in VASP, 2 runs (64 atoms): 31 to 79 s each on 16 vCPUs (AMD EPYC).", "PBEsol force constants in VASP, 2 runs (64 atoms): 162 to 185 s each on 16 vCPUs (AMD EPYC, Intel Xeon)."]}